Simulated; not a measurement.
{"formula": "FeNiZn2", "space_group": "P4/mmm", "property": "optical response and colour of a metal", "method": {"name": "r²SCAN", "program": "dft", "known_error": "In our tests on 21 metals, its reflectance near 633 nm missed the measured one by 4 percentage points in the median, but by 19 to 28 in copper, TiN and AuAl₂, and in an earlier test by 38 in VN."}, "notes": ["The spectrum is that of independent particles, without local fields or spin–orbit coupling. The free electrons' damping isn't calculated, but taken as 0.1 eV. The transitions between bands are smeared by 0.1 eV, and their lifetimes, which would smooth peaks and dips, are left out.", "A reflectance is a flat surface's at normal incidence, and the colour is that of its mirror reflection in daylight. They and ε are means over polarisations. The film is free-standing and has that mean ε, and the sunlight is AM1.5G. The sphere is far smaller than the wavelength, and a value for a range is a mean over photon energy.", "These are the figures of the magnetic order that is given, and can change much with that order. The plasma energy and colour can be far off if the moments are false.", "The lowest plasmon is taken as the first energy at which ε₁ rises through zero with an ε₂ under 2, or under 5 if that zero is sharp. The strongest peak of energy loss can lie far higher. Over 8 eV ε₁ often grazes zero, so the plasmon can be many eV wide, and another zero could have counted. Its energy hasn't been tested against measurement.", "The remaining notes are on the crystal's structure and ground state.", "r²SCAN puts the magnetic metals Cr, Fe and Co too low in energy beside many of their compounds, so one that has been made can seem unstable, most of all where that element is among its competing phases.", "r²SCAN can give a metal moments that are too large, or that the real one lacks, and can choose the wrong order."], "caution": "The crystal's structure or ground state is in some doubt; see the notes after the results.", "values": {"unscreened_plasma_energy_of_free_electrons_eV": 5.76, "least_unscreened_plasma_energy_over_polarisations_eV": 5.38, "polarisation_of_plasmon_and_onset": "along c", "lowest_plasmon_eV": 14.23, "interband_onset_eV": null, "reflectance_percent": {"450 nm": 49, "550 nm": 53, "633 nm": 53, "650 nm": 53}, "permittivity_at_633_nm": {"ε1": -1.5, "ε2": 17}, "interband_ε2": {"0.5 eV": 52, "0.75 eV": 38, "1 eV": 23, "1.25 eV": 19, "1.5 eV": 17, "2 eV": 17, "3 eV": 11, "5 eV": 9.2}, "plasmonic_quality_−ε1/ε2_at_633_nm": 0.09, "colour_CIELAB": {"L*": 77, "a*": 0, "b*": 4, "C*": 4}, "sunlight_absorbed_by_an_opaque_piece_percent": 39, "daylight_through_a_10_nm_film_percent": 28, "width_of_hyperbolic_range_eV": 0.0, "absorption_of_a_small_sphere_in_water_um2_per_um3": {"400 to 700 nm": 18, "700 to 1350 nm": 6.4}, "mean_interband_ε2_from_800_to_2500_nm": 28}, "structure": {"cell": {"a": 2.613, "c": 7.096}, "sites": [["Fe", "1a", 0, 0, 0], ["Ni", "1b", 0, 0, 0.5], ["Zn", "2h", 0.5, 0.5, 0.264]], "relaxed_in": "r²SCAN", "starting_structure": "a calculated one from the Alexandria database"}, "ground_state": {"method": "r²SCAN", "program": "dft", "energy_above_hull_meV_per_atom": 57, "magnetic_order": "ferromagnetic", "kind_of_order_is_decided_in_this_method": false}, "notes_on_the_results": {"notes": ["The free electrons' plasma energy is 5.76 eV (5.4 across c and 6.4 along c). The plasmon is given for light polarised along c, where the crystal conducts best. That polarisation's ε₁ first rises through zero at 4.29 eV, but with an ε₂ of 7.4 that is too damped to count as a plasmon. The lowest zero that is sharp, or has little loss, is the plasmon at 14.23 eV.", "For light polarised along c, the ε₂ of the transitions between bands is already over 1 at 0.3 eV, the lowest energy that is looked at, so no onset is given. A clear window, in which it stays under 1 just above the plasmon, is looked for only where the plasmon lies under 5 eV.", "The absorption of a small sphere of it in water has no strong, clear peak between 0.5 and 5 eV, but rises to 54 μm² per μm³ by 5 eV. The sphere's plasmon needs ε₁ near −3.5 and a small ε₂.", "From 2.77 eV to 3.47 eV, ε₁ is negative for one polarisation and positive for another, and that is the widest of several such stretches. But to count as hyperbolic it has to be larger in size than ε₂ in both, and no such range is 0.05 eV wide. Within that stretch it comes nearest at 3.08 eV, where ε is 2.8 + 11i across c and −5.4 + 12i along c.", "The remaining notes are on the crystal's structure and ground state.", "The magnetic order is undecided, since the lowest states are too close to rank with confidence."]}, "run_times": {"this_property": ["r²SCAN single point with independent-particle optics (4 atoms, 4,332 k-points, 2,166-point k-mesh for the optics, 59 bands, k·p interpolation between the k-points, spin-polarised): 2.3 min on 4 vCPUs (AMD EPYC)."]}}